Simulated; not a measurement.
{"formula": "MnCrGeO6", "space_group": "P4_2nm", "property": "magnetic ordering temperature, exchange couplings and magnons", "method": {"name": "r²SCAN+U (U = 1.7 eV on Mn and 1 eV on Cr) fit to collinear orders' energies, with a classical Monte Carlo", "program": "The DFT code and UppASD 6.0.2", "known_error": "On oxides and fluorides with a U it was mostly too low, and came within a quarter of the measured ordering temperature for 7 of 9 in our first test but only 1 of 11 in a second, where it gave 0.1 to 2 times the measured one, and it was far too high for a ferromagnetic iodide."}, "notes": ["The couplings are from the energies of collinear orders, with the relaxed crystal held. 25 runs were made, in cells of up to 36 atoms. The k-meshes have 50 to 100 points.", "The magnons are from linear spin-wave theory without anisotropy.", "The Curie–Weiss temperature is much rougher than an ordering temperature, and can have the wrong sign where couplings compete.", "A coupling's neighbours are the number of such pairs that an atom of its first site has, on average.", "With a U the couplings and magnons may still be too strong. Classical spins order too low, which can hide that in the temperature.", "The remaining notes are on the crystal's structure and ground state.", "In our tests on oxides, the gap in r²SCAN with a U missed measured ones by 0.5 eV on average, and was about as often too wide as too narrow.", "r²SCAN+U can choose the wrong magnetic order, or give one to a crystal that really has none."], "structure": {"cell": {"a": 4.397, "c": 8.702}, "sites": [["Mn", "2a", 0, 0, 0], ["Cr", "2a", 0, 0, 0.332], ["Ge", "2a", 0, 0, 0.6642], ["O", "4c", 0.1956, 0.1956, 0.8307], ["O", "4c", 0.1959, 0.1959, 0.5004], ["O", "4c", 0.1966, 0.1966, 0.1644]], "relaxed_in": "r²SCAN+U (U = 1.7 eV on Mn and 1 eV on Cr)", "starting_structure": "a calculated one from the Alexandria database"}, "values": {"neel_temperature_K": 104, "mean_field_temperature_K": 164, "curie_weiss_temperature_K": 94, "model_keeps_the_order": true, "magnon_bandwidth_meV": 62, "fastest_magnon_speed_km_per_s": 4.1, "mean_spins_with_what_they_induce_μB": {"Mn": 3.0, "Cr": 2.0}, "chief_couplings": [{"pair": "Mn–Cr", "distance_Å": 2.89, "neighbours": 1, "spins": "parallel", "J_meV": 9.4}, {"pair": "Mn–Cr", "distance_Å": 3.44, "neighbours": 2, "spins": "parallel", "J_meV": 11.9}, {"pair": "Mn–Cr", "distance_Å": 3.44, "neighbours": 2, "spins": "opposed", "J_meV": -4.1}, {"pair": "Mn–Cr", "distance_Å": 5.26, "neighbours": 4, "spins": "opposed", "J_meV": 0.47}, {"pair": "Mn–Mn", "distance_Å": 4.4, "neighbours": 4, "spins": "opposed", "J_meV": -1.0}, {"pair": "Mn–Mn", "distance_Å": 5.35, "neighbours": 4, "spins": "opposed", "J_meV": 0.7}, {"pair": "Mn–Mn", "distance_Å": 5.35, "neighbours": 4, "spins": "parallel", "J_meV": 0.43}, {"pair": "Mn–Mn", "distance_Å": 6.22, "neighbours": 2, "spins": "parallel", "J_meV": -1.3}, {"pair": "Cr–Cr", "distance_Å": 4.4, "neighbours": 4, "spins": "opposed", "J_meV": -1.3}, {"pair": "Cr–Cr", "distance_Å": 5.35, "neighbours": 4, "spins": "parallel", "J_meV": 1.0}, {"pair": "Cr–Cr", "distance_Å": 5.35, "neighbours": 4, "spins": "opposed", "J_meV": 0.9}]}, "ground_state": {"method": "r²SCAN+U", "program": "dft", "energy_above_hull_meV_per_atom": 21, "magnetic_order": "antiferromagnetic"}, "notes_on_the_results": {"notes": ["They are fitted to E = −Σ J e·e over pairs of unit vectors, so a positive J favours parallel spins. There are 15 couplings, out to 7.3 Å, which take in those of longer bonds. Of the couplings, 4 are too small to tell from none, and taken as none. The fit has no separate term for 5 bonds within that reach, the shortest at 6.22 Å, so their couplings are either missing or taken in by others. The fit misses the energies by 0.18 meV per spin, where those energies span 40 meV per spin.", "All of one atom's couplings add up to: Mn +39.7, Cr +44.8 meV. In such a sum each counts as positive where it favours this order. In the model, parallel spins lie 7.5 meV per spin above this order, with the structure held.", "In the model this order is stable against every small turn, so no spiral, canting or other order lies lower.", "With the same couplings, quantum spins that all had one S would have mean-field and Curie–Weiss temperatures (S + 1)/S times as large as these classical ones. But the model's moments differ in size, and if the real spins do too, no such factor holds."]}, "run_times": {"this_property": ["r²SCAN+U single point, 19 runs (36 atoms, spin-polarised): from 16 s (75 k-points) to 58 s (60 k-points) on 16 vCPUs (AMD EPYC), summing to 9.2 min.", "r²SCAN+U single point, 6 runs (spin-polarised): from 30 s (18 atoms, 100 k-points) to 74 s (36 atoms, 50 k-points) on 4 vCPUs (AMD EPYC), summing to 4.3 min.", "UppASD, classical Heisenberg Monte Carlo temperature scan with the model's ground state and spin waves (8 spins and 88 couplings per cell, supercells of some thousands of spins): 17 s on 16 vCPUs (Intel Xeon).", "Together these used 2.8 vCPU-hours."]}}